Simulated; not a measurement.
{"formula": "Ni3PtTe8", "space_group": "C2/m", "property": "optical response and colour of a metal", "method": {"name": "r²SCAN+rVV10", "program": "dft", "known_error": "In our tests on 21 metals, its reflectance near 633 nm missed the measured one by 4 percentage points in the median, but by 19 to 28 in copper, TiN and AuAl₂, and in an earlier test by 38 in VN."}, "notes": ["The spectrum is that of independent particles, without local fields or spin–orbit coupling. The free electrons' damping isn't calculated, but taken as 0.1 eV. The transitions between bands are smeared by 0.1 eV, and their lifetimes, which would smooth peaks and dips, are left out.", "A reflectance is a flat surface's at normal incidence, and the colour is that of its mirror reflection in daylight. They and ε are means over polarisations. The film is free-standing and has that mean ε, and the sunlight is AM1.5G. The sphere is far smaller than the wavelength, and a value for a range is a mean over photon energy.", "Local fields would change ε most for light polarised perpendicular to its layers.", "The lowest plasmon is taken as the first energy at which ε₁ rises through zero with an ε₂ under 2, or under 5 if that zero is sharp. The strongest peak of energy loss can lie far higher. Over 8 eV ε₁ often grazes zero, so the plasmon can be many eV wide, and another zero could have counted. Its energy hasn't been tested against measurement."], "caution": "The crystal's structure or ground state is in some doubt; see the notes after the results.", "values": {"unscreened_plasma_energy_of_free_electrons_eV": 4.11, "least_unscreened_plasma_energy_over_polarisations_eV": 3.87, "polarisation_of_plasmon_and_onset": "none, as they are those of the mean ε", "lowest_plasmon_eV": 18.54, "interband_onset_eV": null, "reflectance_percent": {"450 nm": 59, "550 nm": 67, "633 nm": 68, "650 nm": 67}, "permittivity_at_633_nm": {"ε1": -12, "ε2": 25}, "interband_ε2": {"0.5 eV": 65, "0.75 eV": 49, "1 eV": 40, "1.25 eV": 35, "1.5 eV": 32, "2 eV": 23, "3 eV": 8.8, "5 eV": 5.7}, "plasmonic_quality_−ε1/ε2_at_633_nm": 0.49, "colour_CIELAB": {"L*": 85, "a*": -1, "b*": 7, "C*": 7}, "sunlight_absorbed_by_an_opaque_piece_percent": 34, "daylight_through_a_10_nm_film_percent": 23, "width_of_hyperbolic_range_eV": 0.0, "absorption_of_a_small_sphere_in_water_um2_per_um3": {"400 to 700 nm": 19, "700 to 1350 nm": 4.1}, "mean_interband_ε2_from_800_to_2500_nm": 42}, "structure": {"cell": {"a": 10.575, "b": 7.806, "c": 8.565, "beta": 127.85}, "sites": [["Ni", "2a", 0, 0, 0], ["Ni", "4f", 0.25, 0.25, 0.5], ["Pt", "2b", 0, 0.5, 0], ["Te", "4i", 0.044, 0, 0.3338], ["Te", "4i", 0.4498, 0, 0.6546], ["Te", "8j", 0.2112, 0.2422, 0.1697]], "relaxed_in": "r²SCAN+rVV10", "starting_structure": "a calculated one from the Alexandria database"}, "ground_state": {"method": "r²SCAN+rVV10", "program": "dft", "energy_above_hull_meV_per_atom": 9, "magnetic_order": "none", "kind_of_order_is_decided_in_this_method": false}, "notes_on_the_results": {"notes": ["The free electrons' plasma energy is 4.11 eV (4.2 at 3° from c, 4.2 along b and 3.9 nearly perpendicular to the bc plane). With the transitions between bands, the lowest plasmon lies at 18.54 eV, where the mean ε₁ rises through zero and ε₂, with the free electrons' part, is 0.48.", "The mean ε₂ of the transitions between bands is already over 1 at 0.3 eV, the lowest energy that is looked at, so no onset is given. A clear window, in which it stays under 1 just above the plasmon, is looked for only where the plasmon lies under 5 eV.", "At 633 nm, depending on the polarisation, the reflectance runs from 65 to 71%, a contrast of 6 points.", "The absorption of a small sphere of it in water has no strong, clear peak between 0.5 and 5 eV, but rises to 76 μm² per μm³ by 5 eV. The sphere's plasmon needs ε₁ near −3.5 and a small ε₂.", "From 4.41 eV to 6.74 eV, ε₁ is negative for one polarisation and positive for another, and that is the widest of several such stretches. But to count as hyperbolic it has to be larger in size than ε₂ in both, and no such range is 0.05 eV wide. Within that stretch it comes nearest at 5.52 eV, where ε is −1.2 + 4.4i along a and 0.74 + 5.9i perpendicular to the ab plane.", "The remaining notes are on the crystal's structure and ground state.", "The magnetic order is undecided, since the lowest states are too close to rank with confidence."]}, "run_times": {"this_property": ["r²SCAN+rVV10 single point with independent-particle optics (12 atoms, 245 k-points, 201 bands, k·p interpolation between the k-points): 85 s on 16 vCPUs (AMD EPYC)."]}}